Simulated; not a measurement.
{"formula": "LaIn2Sn", "space_group": "P4/mmm", "property": "Bader charges", "method": {"name": "r²SCAN, with Bader's analysis of the density", "program": "our DFT code", "known_error": "In our tests on over 100 crystals, our DFT code's and VASP's mean charges of an element differed by 0.01 e in the median, and by about 0.3 e at most, in perchlorates, where our DFT code's match a calculation with all the electrons."}, "notes": ["A Bader charge is not an oxidation state: in a salt it's usually smaller, and in an alloy it also counts how the atoms share the space.", "Our own script averages the atoms' charges, and gives any maximum of the density on a bond between two like atoms of a non-metal or metalloid to those atoms.", "Electrons between the atoms, as in an electride, count as an atom's unless the density has a maximum there.", "The values leave out spin–orbit coupling."], "structure": {"cell": {"a": 4.717, "c": 4.908}, "sites": [["La", "1a", 0, 0, 0], ["In", "2e", 0, 0.5, 0.5], ["Sn", "1c", 0.5, 0.5, 0]], "relaxed_in": "r²SCAN", "starting_structure": "a calculated one from the Alexandria database"}, "values": {"mean_charges_e": {"La": 1.27, "In": -0.3, "Sn": -0.67}, "mean_basin_volumes_Å3": {"La": 23.5, "In": 27.4, "Sn": 30.9}}, "ground_state": {"method": "r²SCAN", "program": "our DFT code", "energy_above_hull_meV_per_atom": 0, "magnetic_order": "none"}, "run_times": {"this_property": ["Our DFT code, r²SCAN single point with Bader charges (4 atoms, 1,936 k-points): 20 s on 4 vCPUs (AMD EPYC)."]}}